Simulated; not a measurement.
{"formula": "YScSe3", "space_group": "C2", "property": "refractive index and optical absorption", "method": {"name": "r²SCAN+rVV10 by independent particles, moved to HSE06's gap, without excitons, local fields, phonons or spin–orbit coupling", "program": "dft", "known_error": "In our tests on 54 crystals with direct gaps over 1.2 eV, it missed the refractive index measured below the gap by 3% on average, while Abbe numbers were about a quarter too high, and absorption near the edge was often only half the measured."}, "notes": ["The onsets share the error of HSE06's gap. In our tests on 150 semiconductors to which it gave 1 to 4 eV, HSE06 missed the measured gap by 0.3 eV on average, and was up to about 1 eV too narrow in ionic ones.", "Coordinates of k are in the reciprocal axes of the conventional cell."], "caution": "Some of these results are doubtful; see the notes after them.", "structure": {"cell": {"a": 6.935, "b": 11.879, "c": 6.69, "beta": 110.1}, "sites": [["Y", "2a", 0, 0, 0], ["Y", "2a", 0, 0.3314, 0], ["Sc", "2a", 0, 0.6672, 0], ["Sc", "2b", 0, 0.4987, 0.5], ["Se", "4c", 0.2304, 0.6647, 0.7486], ["Se", "4c", 0.2378, 0.508, 0.2553], ["Se", "4c", 0.2476, 0.3338, 0.7423]], "relaxed_in": "r²SCAN+rVV10", "starting_structure": "a calculated one from the Alexandria database"}, "values": {"refractive_index_at_long_wavelengths": 2.71, "electronic_permittivity": 7.36, "refractive_index_at_589_nm": 3.09, "refractive_index_at_589_nm_by_polarisation": {"at 26° from a": 3.04, "along b": 3.07, "at 46° from c": 3.16}, "birefringence_at_long_wavelengths": 0.018, "birefringence_at_589_nm": 0.115, "abbe_number": null, "onset_of_direct_absorption_at_1_per_μm_eV": 2.41, "onset_above_band_gap_eV": 0.94, "onset_of_direct_absorption_at_10_per_μm_eV": 2.73, "direct_absorption_at_589_nm_per_μm": 0, "efficiency_of_an_ideal_solar_cell_0.5_μm_thick_by_direct_absorption_percent": 8.2}, "ground_state": {"method": "r²SCAN+rVV10", "program": "dft", "energy_above_hull_meV_per_atom": 25, "magnetic_order": "none"}, "notes_on_the_results": {"notes": ["Every transition is moved up by 0.51 eV, which makes the least direct gap 2.27 eV, as in HSE06. The band gap in HSE06 is 1.46 eV, and without phonons nothing is absorbed between the two.", "The transition across r²SCAN+rVV10's least direct gap, at the zone-boundary point k = (0, 1, 0), is weak: its Kane energy 2|p|²/m is 0.19 eV, as a mean over polarisations. The first transition at that point whose mean Kane energy is 1 eV or more lies 0.37 eV higher.", "Some polarisation reaches 1 per μm at 2.30 eV, and at 2.63 eV all of them do, a spread of 0.33 eV. The first polarisation lies at 50° from a and the last at 34° from c, 86° apart.", "Up to 9 eV, the mean ε₂, smoothed by 0.1 eV, has peaks of 9.6 at 3.1 eV and 6.8 at 6.0 eV.", "The mean index rises by 0.5502 from 656 to 486 nm, for an Abbe number of 3.8, which doesn't count, since the crystal absorbs at or near those wavelengths.", "Sunlight (AM1.5G) offers 30.4 mA/cm² above the band gap of 1.46 eV, of which a film 500 nm thick on a mirror, with no reflection at its front, absorbs 7.9 by direct transitions. With only the radiative loss of a perfect absorber with that gap, a film's efficiency would be 8.2%. With so indirect a gap a real film also absorbs with a phonon's help, as silicon does, and could be far more efficient.", "Spin–orbit coupling, which is left out, narrows the band gap by 0.09 eV, and may move the onsets by as much.", "The remaining notes are on the crystal's structure and ground state.", "At its size, the gap in r²SCAN+rVV10 is typically 20 to 40% too narrow, by our tests, and can be under half the real one."]}, "run_times": {"this_property": ["HSE06 single point (10 atoms, 4×4×4 k-mesh): 23 s on 16 vCPUs (AMD EPYC).", "r²SCAN+rVV10 single point with independent-particle optics (10 atoms, 80 k-points, 138 bands, k·p interpolation between the k-points): 72 s on 4 vCPUs (AMD EPYC).", "r²SCAN+rVV10 single point with independent-particle optics (10 atoms, 80 k-points, 1 k-point for the optics, 39 empty bands): 40 s on 4 vCPUs (AMD EPYC).", "Together these used 14 vCPU-minutes."]}}